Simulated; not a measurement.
{"formula": "Hf2Ni2AlSb", "space_group": "I-42d", "property": "Seebeck coefficient against doping and temperature", "of": {"carriers": "electrons"}, "method": {"name": "Boltzmann equation at a constant relaxation time, on r²SCAN's bands with spin–orbit coupling", "program": "The DFT code and BoltzTraP2 26.3.1", "known_error": "In our tests on 18 doped crystals with gaps under 1 eV in r²SCAN, it missed 76 measured coefficients by 24 μV/K in the median, and nine in ten by under 100."}, "notes": ["BoltzTraP2 interpolated the bands from 214 k-points that symmetry leaves distinct, and misses further points near the edges by about 1 meV.", "The undoped values hang on the gap, and the coefficient above all on the assumption that electrons and holes have the same relaxation time. At 300 K they hold only for a perfect crystal, since a real one's defects can outnumber so few carriers. At 300 K the coefficient can be tens of μV/K off, since the sums count no state over 18 kT from the Fermi level.", "Each mass is that of one parabolic band with as many electrons and the same conductivity or Seebeck coefficient. Those are of the electrons alone, and count the undoped crystal's own among them.", "The values without an axis are for grains of all orientations side by side.", "While one sign of carrier conducts, the coefficient depends on how the relaxation time changes with energy, and not on its length. The second set of values has scattering in proportion to the density of states, which in doped crystals missed measurements by more, nearly always falling short, and sometimes had the wrong sign.", "The highest power factor is sought among the dopings of 10¹⁷ to 10²¹ per cm³ that give the coefficient the carriers' own sign, and leave the Fermi level within 0.5 eV of the gap.", "Doping only moves the Fermi level in the static crystal's bands, which is crude at 10²¹ per cm³. Phonon drag and polarons are left out, and whether the crystal can be so doped or so heated isn't calculated.", "The remaining notes are on the crystal's structure and ground state.", "In an intermetallic compound, boride, carbide or silicide of a transition metal, the gap in r²SCAN can be too wide as well as too narrow."], "caution": "Some of these results are doubtful; see the notes after them.", "structure": {"cell": {"a": 5.984, "c": 11.969}, "sites": [["Hf", "8c", 0, 0, 0.2436], ["Ni", "8d", 0.2467, 0.25, 0.125], ["Al", "4a", 0, 0, 0], ["Sb", "4b", 0, 0, 0.5]], "relaxed_in": "r²SCAN", "starting_structure": "a calculated one from the Open Quantum Materials Database"}, "values": {"net_doping_per_cm3": [1e+18, 1e+19, 1e+20, 1e+21], "seebeck_coefficient_microvolt_per_K": {"300 K": [-534, -341, -172, -46], "600 K": [-483, -441, -252, -91], "900 K": [-275, -341, -299, -129]}, "seebeck_coefficient_with_scattering_by_density_of_states_microvolt_per_K": {"300 K": [-418, -229, -102, -27], "600 K": [-503, -360, -186, -58], "900 K": [-371, -361, -240, -87]}, "seebeck_coefficient_by_axis_microvolt_per_K": {"a": {"300 K": [-519, -327, -164, -49], "600 K": [-472, -436, -250, -94], "900 K": [-262, -333, -299, -132]}, "c": {"300 K": [-584, -386, -191, -40], "600 K": [-508, -453, -259, -84], "900 K": [-304, -358, -299, -122]}}, "conductivity_over_relaxation_time_1e18_per_ohm_m_s": {"300 K": [0.046, 0.45, 4.4, 39], "600 K": [0.066, 0.43, 4.2, 37], "900 K": [0.6, 0.78, 4.0, 36]}, "conductivity_over_relaxation_time_by_axis_1e18_per_ohm_m_s": {"a": {"300 K": [0.052, 0.51, 4.7, 40], "600 K": [0.07, 0.45, 4.3, 39], "900 K": [0.64, 0.82, 4.2, 38]}, "c": {"300 K": [0.032, 0.33, 3.9, 37], "600 K": [0.058, 0.38, 3.9, 35], "900 K": [0.53, 0.71, 3.7, 33]}}, "undoped_seebeck_coefficient_microvolt_per_K": {"300 K": -429, "600 K": -307, "900 K": -263}, "undoped_seebeck_coefficient_with_scattering_by_density_of_states_microvolt_per_K": {"300 K": -886, "600 K": -502, "900 K": -370}, "undoped_seebeck_coefficient_by_axis_microvolt_per_K": {"a": {"300 K": -463, "600 K": -290, "900 K": -250}, "c": {"300 K": -329, "600 K": -348, "900 K": -294}}, "undoped_conductivity_over_relaxation_time_1e18_per_ohm_m_s": {"300 K": 3.7e-05, "600 K": 0.044, "900 K": 0.59}, "undoped_conductivity_over_relaxation_time_by_axis_1e18_per_ohm_m_s": {"a": {"300 K": 4.2e-05, "600 K": 0.047, "900 K": 0.62}, "c": {"300 K": 2.8e-05, "600 K": 0.038, "900 K": 0.52}}, "undoped_carriers_of_each_sign_per_cm3": {"300 K": 570000000000000.0, "600 K": 7.8e+17, "900 K": 1.2e+19}, "fermi_level_above_the_conduction_band_bottom_eV": {"300 K": [-0.08, -0.02, 0.06, 0.23], "600 K": [-0.22, -0.12, 0.01, 0.22], "900 K": [-0.22, -0.19, -0.05, 0.2]}, "conductivity_mass_in_electron_masses": {"300 K": [0.62, 0.62, 0.64, 0.73], "600 K": [0.66, 0.67, 0.67, 0.75], "900 K": [0.71, 0.71, 0.71, 0.77]}, "seebeck_mass_in_electron_masses": {"300 K": [1.4, 1.4, 1.6, 1.5], "600 K": [1.6, 1.6, 1.6, 1.6], "900 K": [1.6, 1.6, 1.6, 1.6]}, "highest_power_factor_over_relaxation_time_1e10_W_per_m_K2_s": {"300 K": 14, "600 K": 35, "900 K": 61}, "doping_at_that_power_factor_per_cm3": {"300 K": 2e+20, "600 K": 4e+20, "900 K": 8e+20}, "seebeck_coefficient_at_that_power_factor_microvolt_per_K": {"300 K": -132, "600 K": -148, "900 K": -141}, "gap_of_these_bands_eV": 0.59}, "ground_state": {"method": "r²SCAN", "program": "dft", "energy_above_hull_meV_per_atom": 0, "magnetic_order": "none"}, "notes_on_the_results": {"notes": ["The undoped crystal's own electrons and holes change the coefficient by 10 μV/K or more up to 10¹⁸ per cm³ at 600 K and up to 10¹⁹ at 900 K, and the second set's often at heavier doping and lower temperature too. Those values hang on the gap, and on giving electrons and holes the same relaxation time. HSE06 gives these bands a gap of 0.59 eV.", "The bands have a gap of 0.59 eV, against a gap of 0.64 eV without spin–orbit coupling.", "Within 0.3 eV of their bottom, the conduction bands have minima at Γ (one valley) and at the zone-boundary point k = (0, 0, 1) (one valley, shared by 2 bands, 0.04 eV higher). Here k is in the reciprocal axes of the conventional cell. Valleys with a barrier of under 15 meV between them count as one."]}, "run_times": {"this_property": ["r²SCAN+SOC single point with band energies, 3 runs (12 atoms, 5×5×5 k-mesh): from 35 s (bands at 27 k-points) to 1.8 min (bands at 115 k-points) on 16 vCPUs (Intel Xeon), summing to 3.9 min.", "BoltzTraP2, band interpolation and Boltzmann transport (12 atoms, 24 bands, 214 irreducible k-points): 7 s on 4 vCPUs (Intel Xeon).", "BoltzTraP2, band interpolation and search for valleys (12 atoms, 24 bands, 214 irreducible k-points): 3 s on 4 vCPUs (Intel Xeon).", "Together these used 63 vCPU-minutes."]}}